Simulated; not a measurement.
{"material": "amorphous Si₆₂P₂₀Zn₁₈ oxide", "nominal_atomic_percent": {"O": 65.75, "P": 6.85, "Si": 21.23, "Zn": 6.16}, "how_its_cells_were_made": "The learned potential PET-MAD-S 1.6 cooled 6 melts of about 99 atoms (starting temperature 3900 to 4400 K) at 87 to 96 K/ps, with its pressure corrected to DFT's, to 45% of their starting temperature, and then to 300 K in a few ps. VASP, in r²SCAN+rVV10 without spin, then relaxed each glass's atoms and volume at 0 K. Springs kept the hot anions from pairing. So fast a quench leaves more disorder than a real glass has, and the composition may really crystallise or unmix.", "cell": "Number 5 of 6. One cell's values scatter about the glass's.", "atoms_in_the_cell": {"O": 66, "P": 6, "Si": 22, "Zn": 7}, "structure": {"method": "A learned potential's quench, last relaxed in r²SCAN+rVV10 by our DFT code.", "cubic_cell_side_angstrom": 11.261, "positions_angstrom": {"O": [[5.99, 7.41, 4.73], [3.02, 5.28, 11.24], [10.12, 2.18, 2.61], [6.33, 3.07, 1.75], [3.06, 7.78, 3.99], [0.4, 5.28, 1.21], [9.24, 0.83, 9.82], [7.25, 6.01, 3.18], [8.24, 4.12, 6.11], [10.35, 2.89, 5.17], [9.47, 2.56, 7.75], [2.11, 8.32, 7.94], [2.82, 3.66, 9.07], [0.23, 6.49, 3.42], [4.48, 10.78, 8.83], [10.04, 0.13, 0.99], [0.19, 11.25, 3.17], [2.09, 0.44, 10.15], [8.88, 5.43, 9.18], [8.93, 11.1, 3.42], [6.16, 9.12, 6.67], [0.79, 8.87, 3.11], [7.65, 10.83, 0.5], [0.93, 10.64, 7.91], [6.13, 0.47, 2.04], [2.83, 1.17, 7.73], [9.89, 8.22, 4.12], [1.95, 4.39, 6.76], [8.27, 4.77, 0.25], [7.33, 2.0, 3.76], [0.99, 7.6, 10.74], [4.52, 9.82, 4.73], [3.14, 5.96, 8.42], [10.15, 7.85, 1.71], [7.4, 3.44, 9.48], [1.97, 0.67, 1.59], [6.67, 8.42, 2.54], [4.25, 0.49, 0.56], [0.35, 1.75, 8.86], [9.28, 4.52, 3.31], [2.04, 9.66, 5.68], [4.6, 8.13, 8.98], [5.11, 0.37, 6.49], [6.36, 1.34, 10.62], [2.44, 5.56, 2.77], [8.96, 7.0, 6.07], [5.62, 9.87, 10.94], [6.45, 6.42, 7.18], [11.11, 8.55, 6.58], [0.81, 5.14, 8.94], [9.51, 9.56, 10.33], [5.04, 3.69, 10.48], [9.02, 9.86, 5.81], [5.3, 2.07, 8.42], [1.11, 9.72, 0.87], [4.93, 6.6, 2.59], [2.8, 2.66, 0.18], [6.85, 10.72, 4.72], [4.13, 7.51, 6.51], [9.81, 3.31, 10.19], [8.57, 1.2, 5.88], [2.72, 10.3, 3.18], [0.62, 4.03, 3.4], [4.78, 1.97, 3.46], [2.89, 7.79, 1.38], [3.08, 9.33, 10.56]], "P": [[8.57, 4.3, 10.12], [6.18, 2.0, 2.83], [6.25, 7.15, 3.24], [10.89, 7.91, 3.0], [0.92, 5.31, 2.59], [2.09, 4.75, 8.17]], "Si": [[1.21, 9.3, 7.04], [5.76, 7.55, 6.37], [10.05, 2.05, 9.14], [4.42, 0.82, 7.88], [3.33, 6.94, 2.64], [10.36, 3.39, 3.65], [4.5, 9.51, 9.83], [9.72, 8.39, 5.77], [10.11, 0.59, 2.52], [8.39, 11.13, 5.02], [9.09, 10.94, 10.97], [3.43, 3.91, 10.59], [3.03, 9.31, 4.48], [3.48, 7.45, 7.99], [5.65, 10.33, 5.73], [2.05, 8.55, 0.22], [5.97, 0.11, 0.32], [1.56, 0.7, 8.64], [9.08, 2.73, 6.2], [2.75, 1.06, 0.2], [1.31, 10.47, 2.3], [6.0, 2.64, 9.76]], "Zn": [[8.12, 5.66, 7.47], [1.22, 5.66, 10.71], [8.48, 5.56, 4.76], [7.37, 10.18, 2.44], [10.54, 8.32, 11.13], [3.75, 0.66, 2.67], [7.76, 4.34, 2.03]]}}, "density": {"method": "The volume that VASP's r²SCAN+rVV10 gave after the learned potential's quench.", "known_error": "It was 4% from the measured density (root mean square) in 45 oxide glasses and dense films.", "g_per_cm3": 2.69}, "thermal_conductivity": {"method": "Calculated by the harmonic theory of Allen and Feldman, in r²SCAN+rVV10 without spin, by our plane-wave PAW DFT code. That relaxed the cell's atoms again at its volume, to 0.003 eV/Å, and found its force constants by perturbation theory, at 500 eV and Γ. They were interpolated to 4×4×4 wavevectors, with the long-ranged forces of the Born charges. A mode's diffusivity sums its couplings to the others by the heat flux, and we gave that sum's delta function a Gaussian's standard deviation of 1.4 meV, which is four spacings of the lower half of the modes. The modes have Bose–Einstein statistics, and the structure is frozen at every temperature. Anharmonicity, the long free paths of sound waves, any electrons' heat and a film's interfaces are left out.", "known_error": "It usually reads low, and it failed its check on films. For about 55 bulk oxide glasses at room temperature, it gave a median 0.8 of the measured value, and 0.65 to 1.1 for eight in ten. About a quarter of those were measured as diffusivities, which we multiplied by our own heat capacities. For 19 oxide and nitride films the median was 0.8 too, but that range was 0.5 to 1.6, and it predicted the changes between one laboratory's films no better than assuming none. In–Zn and In–Ga–Zn oxides read 0.45 to 0.75, and no oxide of Hf or Zr could be checked. Other temperatures are nearly unchecked, and the cold values can be much lower still, as Si₃N₄'s was at 100 K.", "at_300_k_w_per_m_k": 0.705, "along_x_y_and_z_at_300_k_w_per_m_k": [0.753, 0.679, 0.683], "by_temperature_w_per_m_k": {"100 K": 0.357, "150 K": 0.489, "200 K": 0.583, "250 K": 0.652, "300 K": 0.705, "400 K": 0.78, "500 K": 0.828, "600 K": 0.861}}, "dielectric_response": {"method": "Perturbation theory in r²SCAN+rVV10 by our DFT code, on a shifted 2×2×2 mesh, with the ions' part from the harmonic modes at Γ. One soft mode can dominate that part in a cell.", "known_error": "These weren't themselves checked against measurements. In 356 oxide cells both constants were a median 2% above those of a method in VASP, whose static constant erred by about 25% against measured oxides. That one was 1.6 to 1.8 times too high for five of nine films with much La or Zr, and only 0.4 to 0.6 of the four highest measured constants, those of Nb₂O₅, SrTa₂O₆, LaLuO₃ and a bismuth borate.", "electronic_dielectric_constant": 2.33, "static_dielectric_constant": 5.01, "mean_born_charges_e": {"O": -1.62, "P": 3.4, "Si": 3.3, "Zn": 2.01}}, "run_times": ["r²SCAN+rVV10 relaxation, perturbation theory with a field and Allen–Feldman sums in our DFT code (101 atoms): 492 s on 16 vCPUs (AMD EPYC)."]}